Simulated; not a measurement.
{"formula": "CaH4C4O6", "space_group": "C222_1", "property": "electric field gradients and quadrupole couplings", "method": {"name": "r²SCAN", "program": "dft", "known_error": "In our tests on 74 crystals, 83 quadrupole couplings of various elements lay typically 10% from the measured ones, and within 25% four times in five, though small ones can be far off."}, "notes": ["The gradients are for atoms at rest. Vzz is the tensor's principal value of largest size. A coupling is the size of eQVzz/h, for the isotope's tabulated quadrupole moment Q (Stone, IAEA, INDC(NDS)-0833, 2021). A site's number counts its element's sites in the structure's order.", "Our tests had no ²H. Where water or a CH₃, NH₃ or NH₄ group turns, a measured coupling is an average, and can be far smaller.", "The remaining notes are on the crystal's structure and ground state.", "The gap in r²SCAN is typically 20 to 30% too narrow, by our tests."], "caution": "Some of these results are doubtful; see the notes after them.", "values": {"sites": {"Ca": {"Vzz_1e21_V_per_m2": -2.74, "asymmetry": 0.14, "isotope": "43Ca", "quadrupole_coupling_size_MHz": 2.7, "highest_NQR_line_MHz": 0.578}, "H1": {"Vzz_1e21_V_per_m2": 2.58, "asymmetry": 0.05, "isotope": "2H", "quadrupole_coupling_size_MHz": 0.178, "highest_NQR_line_MHz": 0.136}, "H2": {"Vzz_1e21_V_per_m2": 3.08, "asymmetry": 0.18, "isotope": "2H", "quadrupole_coupling_size_MHz": 0.213, "highest_NQR_line_MHz": 0.169}, "C1": {"Vzz_1e21_V_per_m2": 3.43, "asymmetry": 0.35}, "C2": {"Vzz_1e21_V_per_m2": 4.05, "asymmetry": 0.3}, "O1": {"Vzz_1e21_V_per_m2": -13.2, "asymmetry": 0.62, "Vzz_axis": "at 90° to its shortest bond (to C)", "isotope": "17O", "quadrupole_coupling_size_MHz": 8.19, "highest_NQR_line_MHz": 2.31}, "O2": {"Vzz_1e21_V_per_m2": -12.2, "asymmetry": 0.56, "Vzz_axis": "at 89° to its shortest bond (to C)", "isotope": "17O", "quadrupole_coupling_size_MHz": 7.58, "highest_NQR_line_MHz": 2.16}, "O3": {"Vzz_1e21_V_per_m2": -16.4, "asymmetry": 0.98, "isotope": "17O", "quadrupole_coupling_size_MHz": 10.2, "highest_NQR_line_MHz": 2.7}}}, "structure": {"cell": {"a": 7.64, "b": 9.894, "c": 7.206}, "sites": [["Ca", "4b", 0, 0.0883, 0.25], ["H", "8c", -0.0043, 0.3828, 0.5421], ["H", "8c", 0.1597, 0.4502, 0.2614], ["C", "8c", 0.0681, 0.3623, 0.6702], ["C", "8c", 0.1571, 0.2253, 0.6462], ["O", "8c", 0.0679, 0.1323, 0.5738], ["O", "8c", 0.1873, 0.2856, 0.2021], ["O", "8c", 0.2002, 0.4588, 0.7019]], "relaxed_in": "r²SCAN", "starting_structure": "a measured one from the Crystallography Open Database"}, "ground_state": {"method": "r²SCAN", "program": "dft", "energy_above_hull_meV_per_atom": 137, "magnetic_order": "none"}, "notes_on_the_results": {"notes": ["By Löwdin's projections, O1's p orbital along the axis of Vzz holds 1.83 electrons, and the two across it 1.52 each on average; O2's p orbital along the axis of Vzz holds 1.80 electrons, and the two across it 1.51 each on average; O3's p orbital along the axis of Vzz holds 1.91 electrons, and the two across it 1.50 each on average. These counts move charge from anions to cations, so they compare only between sites with like neighbours, and to about 0.03 electron. In our tests such counts followed large changes of a gradient, but not always those of about 10%.", "Where the asymmetry is near 1, Vzz's sign and axis say little."]}, "run_times": {"this_property": ["r²SCAN single point with electric field gradients (30 atoms, 144 k-points): 9 s on 16 vCPUs (AMD EPYC).", "r²SCAN single point (30 atoms, 144 k-points): 13 s on 16 vCPUs (AMD EPYC).", "Together these used 5.9 vCPU-minutes."]}}